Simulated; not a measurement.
{"formula": "YbRu2P2", "space_group": "I4/mmm", "property": "electric field gradients and quadrupole couplings", "method": {"name": "r²SCAN", "program": "dft", "known_error": "In our tests on 74 crystals, 83 quadrupole couplings of various elements lay typically 10% from the measured ones, and within 25% four times in five, though small ones can be far off."}, "notes": ["The gradients are for atoms at rest. Vzz is the tensor's principal value of largest size. A coupling is the size of eQVzz/h, for the isotope's tabulated quadrupole moment Q (Stone, IAEA, INDC(NDS)-0833, 2021).", "Spin–orbit coupling is left out, which can move the gradients at and beside Yb. In our tests it moved some heavy elements' by next to nothing, and Bi's in Bi₂Se₃ by over half.", "The remaining notes are on the crystal's structure and ground state.", "r²SCAN binds trivalent Yb too weakly, by about 0.6 eV for each Yb atom beyond its usual error, and divalent YbCl₂ by 0.4, in our tests against measurement. It also puts Yb's filled 4f levels too high, which narrows the gap of a compound of divalent Yb or closes it."], "caution": "Some of these results are doubtful; see the notes after them.", "values": {"sites": {"Yb": {"Vzz_1e21_V_per_m2": null}, "Ru": {"Vzz_1e21_V_per_m2": 1.36, "asymmetry": 0.0, "Vzz_axis": "along c", "isotope": "101Ru", "quadrupole_coupling_size_MHz": 15.1, "highest_NQR_line_MHz": 4.53}, "P": {"Vzz_1e21_V_per_m2": 3.95, "asymmetry": 0.0}}}, "structure": {"cell": {"a": 4.031, "c": 9.579}, "sites": [["Yb", "2a", 0, 0, 0], ["Ru", "4d", 0, 0.5, 0.25], ["P", "4e", 0, 0, 0.3719]], "relaxed_in": "r²SCAN", "starting_structure": "a calculated one from the Materials Project"}, "ground_state": {"method": "r²SCAN", "program": "dft", "energy_above_hull_meV_per_atom": 0, "magnetic_order": "none"}, "notes_on_the_results": {"notes": ["In 10²¹ V/m², Vzz comes out as −10.1 (asymmetry 0.00) at Yb. That isn't given as a value, since the f shell may be partly filled, and this calculation can't be relied on for which of its orbitals are filled.", "By Löwdin's projections, Ru's d orbitals hold 7.53 electrons, and dxy + dx²−y² − (dxz + dyz)/2 − dz² is −0.18, with z along the axis of Vzz. These counts move charge from anions to cations, so they compare only between sites with like neighbours, and to about 0.03 electron. A positive imbalance makes Vzz more positive, but uneven p orbitals, which aren't counted, often outweigh it.", "At P, a coarser mesh of k-points may change the gradient by up to a quarter, or by 0.04 × 10²¹ V/m² where it is small.", "The remaining notes are on the crystal's structure and ground state.", "Spin–orbit coupling takes the ground state's density of states at the Fermi level from 0.45 to 0.75 per eV per atom. So large a change may come from a sharp peak, and is then unreliable."]}, "run_times": {"this_property": ["r²SCAN single point with electric field gradients, 2 runs (5 atoms): 22 s (3,087 k-points) and 34 s (4,800 k-points) on 4 vCPUs (AMD EPYC).", "r²SCAN single point (5 atoms, 1,152 k-points): 15 s on 4 vCPUs (AMD EPYC).", "Together these used 4.7 vCPU-minutes."]}}